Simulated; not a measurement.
{"formula": "Sn3GeO5", "space_group": "P2_1", "property": "Pockels effect", "method": {"name": "r²SCAN perturbation theory for χ⁽²⁾, the Raman tensors, the Born charges and the vibrations at Γ, in a clamped cell at 0 K and at low optical frequency", "program": "The DFT code, with our own scripts for combining those by Veithen, Gonze and Ghosez's formula", "known_error": "In our tests on ten bulk crystals with gaps over 1.5 eV in r²SCAN, a main entry was typically 16% from the measured one and 0.6 to 1.3 times it, but three or four times off against films of AlN and GaN, and other entries were rougher."}, "notes": ["r is in Voigt's notation, with x along a, y along b and z normal to both. Symmetry gives the entries that aren't listed, and all change sign in the inverted crystal.", "Each largest value is over all polarisations of the light and directions of the field. The field's sense, which isn't given, is the one that makes r positive, and its parts' signs follow that.", "A field E changes the refractive index n by −n³rE/2.", "The electrons' and the ions' parts are given for the six largest entries only.", "Where a cation has a lone pair, as Pb, Bi and Sn can, r²SCAN can greatly overstate the polar distortion, as it did in PbTiO₃ and Sn₂P₂S₆.", "The values leave out spin–orbit coupling.", "The remaining notes are on the crystal's structure and ground state.", "The gap in r²SCAN is typically 20 to 30% too narrow, by our tests."], "values": {"largest_r_pm_per_V": 6.96, "largest_n3r_pm_per_V": 91.3, "largest_n3r_over_the_permittivity_along_the_field_pm_per_V": 2.45, "of_the_largest_r": {"light_polarised": "at θ = 81° from z and φ = 46° from x", "field": "at θ = 43° from z and φ = 8° from x", "electrons_part_pm_per_V": -0.35, "ions_part_pm_per_V": 7.31, "clamped_permittivity_along_the_field": 53.1, "vibrations_that_give_most": [{"frequency_cm-1": 33, "part_pm_per_V": 4.82, "kinetic_energy": "86% on Sn"}, {"frequency_cm-1": 87, "part_pm_per_V": 1.52, "kinetic_energy": "79% on Sn and 17% on O"}]}, "of_the_largest_n3r_over_the_permittivity": {"light_polarised": "at θ = 84° from z and φ = 46° from x", "field": "at θ = 89° from z and φ = −136° from x", "refractive_index": 2.356, "r_pm_per_V": 3.73, "electrons_part_pm_per_V": -0.11, "ions_part_pm_per_V": 3.84, "clamped_permittivity_along_the_field": 19.9, "vibrations_that_give_most": [{"frequency_cm-1": 33, "part_pm_per_V": 1.93, "kinetic_energy": "86% on Sn"}, {"frequency_cm-1": 87, "part_pm_per_V": 0.85, "kinetic_energy": "79% on Sn and 17% on O"}]}, "r_pm_per_V": {"r63": 5.04, "r61": 4.45, "r41": 1.44, "r43": 0.96, "r22": 0.94, "r52": -0.86, "r12": 0.76, "r32": 0.06}, "electrons_parts_pm_per_V": {"r63": -0.34, "r61": -0.09, "r41": -0.34, "r43": 0.04, "r22": 0.16, "r52": -0.34}, "ions_parts_pm_per_V": {"r63": 5.38, "r61": 4.54, "r41": 1.78, "r43": 0.92, "r22": 0.79, "r52": -0.52}, "refractive_indices_for_light_polarised": {"at θ = 35° from z and φ = 180° from x": 2.308, "along b": 2.343, "at θ = 55° from z and φ = 0° from x": 2.385}}, "structure": {"cell": {"a": 5.392, "b": 10.031, "c": 5.498, "beta": 93.49}, "sites": [["Sn", "2a", 0.0002, 0, 0.0042], ["Sn", "2a", 0.0592, 0.7475, 0.5074], ["Sn", "2a", 0.4724, 0.2474, 0.0554], ["Ge", "2a", 0.4535, 0.0237, 0.5594], ["O", "2a", 0.1711, 0.6674, 0.8574], ["O", "2a", 0.2388, 0.5762, 0.3614], ["O", "2a", 0.2818, 0.0888, 0.799], ["O", "2a", 0.3212, 0.094, 0.2869], ["O", "2a", 0.4235, 0.8492, 0.5583]], "relaxed_in": "r²SCAN", "starting_structure": "a calculated one from the Open Quantum Materials Database"}, "ground_state": {"method": "r²SCAN", "program": "dft", "energy_above_hull_meV_per_atom": 90, "magnetic_order": "none"}, "notes_on_the_results": {"notes": ["The electrons' response keeps r²SCAN's own gap, which is about 1.9 eV on its k-mesh, though a mesh can miss the band edges. The cell is clamped, as above its acoustic resonances, so the part that a piezoelectric strain adds is left out.", "An assumed error of 0.06 eV/Å² in the force constants could change the largest r by about 1.12 pm/V.", "The product n³r is largest for about the same light and field as r.", "An assumed error of 0.06 eV/Å² in the force constants could change the r in the largest n³r over the permittivity by about 0.51 pm/V."]}, "run_times": {"this_property": ["r²SCAN DFPT Raman tensors and χ⁽²⁾ with their ground state (18 atoms, 75 k-points, further k-points of its own for the field's response): 5.4 min on 16 vCPUs (AMD EPYC).", "r²SCAN DFPT Γ-point phonons, permittivity and Born charges with their ground state (18 atoms, 60 k-points, further k-points of its own for the field's response): 5.7 min on 4 vCPUs (AMD EPYC).", "r²SCAN DFPT Γ-point phonons with their ground state (18 atoms, 192 k-points): 3.7 min on 16 vCPUs (Intel Xeon).", "Together these used 2.8 vCPU-hours."]}}